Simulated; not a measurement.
{"formula": "Zr7Ag", "space_group": "Fm-3m", "property": "plasma frequency and Fermi velocity", "method": {"name": "r²SCAN", "program": "The DFT code and BoltzTraP2 26.3.1", "known_error": "In our tests on 28 metals, its plasma frequencies missed the measured ones by 13% in the median and were mostly too high, most of all in the magnets Fe and FeSn, at 1.7 and 2.6 times the measured."}, "notes": ["BoltzTraP2 interpolated the bands from 120 irreducible k-points. The sums over the Fermi surface are at 300 K, without spin–orbit coupling. The plasma frequency is Drude's, unscreened. All electrons are taken to have one mean free path λ, which isn't calculated. Correlations that make electrons heavier are left out."], "values": {"plasma_frequency_eV": 4.23, "rms_fermi_velocity_1e5_m_per_s": 2.91, "resistivity_times_mean_free_path_1e-16_ohm_m2": 8.84}, "structure": {"cell": {"a": 8.95}, "sites": [["Zr", "4a", 0, 0, 0], ["Zr", "24d", 0, 0.25, 0.25], ["Ag", "4b", 0.5, 0.5, 0.5]], "relaxed_in": "r²SCAN", "starting_structure": "a calculated one from the Alexandria database"}, "ground_state": {"method": "r²SCAN", "program": "dft", "energy_above_hull_meV_per_atom": 142, "magnetic_order": "none"}, "notes_on_the_results": {"notes": ["On their own k-mesh, these sums have 1.81 states per eV and atom at the Fermi level."]}, "run_times": {"this_property": ["r²SCAN single point with band energies, 3 runs (8 atoms, 7×7×7 k-mesh): from 12 s (bands at 120 k-points) to 24 s (bands at 56 k-points) on 4 vCPUs, summing to 53 s.", "r²SCAN single point with band energies, 2 runs (8 atoms, 7×7×7 k-mesh, bands at 320 k-points): 11 to 16 s each on 16 vCPUs (AMD EPYC).", "BoltzTraP2, band interpolation and Boltzmann transport, 3 runs (8 atoms): from 5 s (8 bands, 22 irreducible k-points) to 6 s (9 bands, 56 irreducible k-points) on 4 vCPUs (AMD EPYC), summing to 16 s.", "Together these used 12 vCPU-minutes."]}}